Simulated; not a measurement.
{"formula": "Nb6GaAl", "space_group": "Pm-3", "property": "orbital make-up of the electronic states", "method": {"name": "r²SCAN, with Löwdin's projections of the states", "program": "our DFT code", "known_error": "In our tests on 61 crystals, our DFT code and VASP agreed within 0.05 eV on a centre and 1 point on a share nine times in ten, but another choice of orbitals often changes a share by 10 to 60% of itself, and typically moves a centre by 0.1 eV, or by 0.3 for an early metal's d and 0.7 for a metal's p."}, "notes": ["Our DFT code projects the states on free atoms' orbitals, made orthogonal by Löwdin's method, and our own script averages over energy, so counts and shares are approximate.", "A shell's centre is the mean energy of the middle 80% of its filled states, over all its element's atoms, and its marks are the means around their 10% and 90% points. Its count includes its share of the bonds, so a formally empty shell has one too.", "Energies are from the Fermi level, and states are counted down to −17 eV. A shell may have gaps between its marks, so its centre is a mean and needn't be a level. Weight in a distant band can pull a mark far out, and the centre too.", "Densities of states are of both spins, and are converged to about 5%, except beside narrow peaks and in dips. Those at the Fermi level are averaged over about 0.1 eV, so beside a steep edge they take in its tail.", "The rest of the states lies in shells that aren't named, such as most elements' outer s, or in no orbital, as between the atoms. Most metals' empty p shells aren't projected on, so their neighbours' counts and shares take in part of that weight."], "structure": {"cell": {"a": 5.172}, "sites": [["Nb", "6f", 0.2529, 0, 0.5], ["Ga", "1a", 0, 0, 0], ["Al", "1b", 0.5, 0.5, 0.5]], "relaxed_in": "r²SCAN", "starting_structure": "a calculated one from the Materials Project"}, "values": {"filled_shells": {"Nb 4d": {"electrons_per_atom": 4.3, "centre_eV": -1.87, "lower_mark_eV": -4.0, "upper_mark_eV": -0.3}, "Ga 4s": {"electrons_per_atom": 1.0, "centre_eV": -7.05, "lower_mark_eV": -7.8, "upper_mark_eV": -4.1}, "Ga 4p": {"electrons_per_atom": 2.3, "centre_eV": -2.62, "lower_mark_eV": -4.2, "upper_mark_eV": -0.7}, "Al 3p": {"electrons_per_atom": 2.2, "centre_eV": -2.56, "lower_mark_eV": -4.2, "upper_mark_eV": -0.8}}, "states_at_the_fermi_level_per_eV_per_atom": 1.44, "mean_states_per_eV_per_atom_in_ranges_from_the_fermi_level": {"−1.5 to 0 eV": 0.93, "−0.3 to 0 eV": 1.09, "0 to 0.3 eV": 1.5, "0 to 1.5 eV": 0.6}, "shares_at_the_fermi_level_percent": {"Nb 4d": 83, "Ga 4p": 4, "Al 3p": 4, "the rest": 9}, "states_at_the_fermi_level_per_eV_per_atom_of_its_element": {"Nb 4d": 1.59, "Ga 4s": 0.048, "Ga 4p": 0.48, "Al 3p": 0.41}}, "ground_state": {"method": "r²SCAN", "program": "our DFT code", "energy_above_hull_meV_per_atom": 37, "magnetic_order": "none"}, "notes_on_the_results": {"notes": ["Within 1.5 eV of the Fermi level the density of states, per eV and atom and averaged over about 0.1 eV, is highest (1.60) at +0.10 eV. It stays above half of that from −0.68 to +0.33 eV. Within 1.5 eV of the Fermi level it is lowest (0.26) at +0.60 eV."]}, "run_times": {"this_property": ["Our DFT code, r²SCAN single point with density of states (8 atoms, 7×7×7 k-mesh, 13×13×13 k-mesh for the density of states): 19 s on 4 vCPUs (AMD EPYC)."]}}